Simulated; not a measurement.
{"property": "adsorption energy", "adsorbate": "Cl2", "adsorbate_name": "chlorine", "adsorbate_formula": "Cl2", "surface": "bare Al(111)", "series": ["Adsorption of chlorinating gases on bare Al(111), changing the gas", "Adsorption of Cl2 on the close-packed faces of bare metals, changing the metal"], "definition": "The energy of the slab with one adsorbate, less those of the relaxed clean slab and the free adsorbate, so that a negative one means binding. It has no zero-point, thermal or spin–orbit term.", "method": "Plane-wave PAW DFT, with a dipole correction and Gaussian smearing of 0.2 eV, extrapolated to none. r²SCAN+rVV10 relaxed the slabs at a cutoff of 570 eV with a shifted 2×2 mesh, and their energies are single points with a Γ-centred 3×3 mesh. rev-vdW-DF2, vdW-DF2 and RPBE each relaxed the lowest structure and its references again, with no search of its own (so a looser form may be lower in it) and with the slab scaled to its own lattice, at 510 eV (570 for vdW-DF2). The free adsorbate is in a box, at Γ with 0.01 eV of smearing. The DFT code's cutoffs are the middle of a smooth edge, and its single points have its search for lower electronic states. The slab's runs have no spin.", "slab": "The slab was cut from the bulk crystal, with 4 atomic layers. The lowest 2 are held at the bulk's places. Its cell has 64 Al, and one adsorbate on one side, which is 0.91 per nm².", "search": "The learned potential PET-MAD with D3 and another learned potential proposed poses from 208 starts and 24 further moves. DFT took a few steps in 6 trials, and went on to relax 4. The search was for the whole molecule, and didn't look for its reactions, whose products may lie much lower. Starts were put in contact, so a barrier may lie between the gas and a structure here.", "known_errors": "Against 21 measured energies of atoms, CH₃, CO and NO on late transition metals, most at a higher coverage than ours, r²SCAN+rVV10 failed our check. It missed them by 0.55 eV on average (23% of their mean), always binding too strongly, and changes between like cases by 0.14 eV (38%). The other methods' errors in the energies were 20% in rev-vdW-DF2, 8% in vdW-DF2 and 8% in RPBE. For CO and NO alone r²SCAN+rVV10's error was 51%, and it put CO on another site on 4 of 5 metals where it is measured on top. None of those adsorbates had Cl. Against the RPA on its own structures, on Cu, Ru, Mo and TiN, r²SCAN+rVV10 bound molecules more strongly by 0.42 eV on average (44%, in 38 cases), and atoms and radicals by 0.45 eV (12%, in 17). rev-vdW-DF2 did so by 21% and 13%. In 70 random cases, two searches that were at least as thorough as this one differed by over 0.05 eV in five (by up to 1.2 eV, or about 50%), and in a sixth only one of them found a minimum with the molecule whole. So a lower structure is missed in a few per cent or more. In 25 cases, 1.3 to 2 times the area moved the energy by 0.02 eV on average (1%), and 0.19 at most. On ten metallic faces two more held layers moved CO's and O's energies by 0.06 eV on average (2%), and by 0.13 at most.", "outcome": "No start stayed whole when DFT relaxed it, even one that began with no bond to the surface, so there is no value for the whole adsorbate. The rest is for the lowest product of those starts or of the same at other sites, which needn't be the lowest that there is.", "energy_of_that_product_eV": {"r²SCAN+rVV10": -4.57, "rev-vdW-DF2": -4.43, "vdW-DF2": -4.66, "RPBE": -3.97}, "agreement": "The 4 functionals agree on the sign. They span 0.69 eV, or 15% of r²SCAN+rVV10's value.", "in_r²SCAN+rVV10": {"geometry": {"about": "A bond here is a distance within 0.4 Å of the sum of two covalent radii, or 0.3 Å with H.", "binding": "It is split into 2 × Cl (bonded to the surface's Al). Within the adsorbate 1 Cl–Cl bond opened.", "bonds_to_the_surface": {"adsorbate Cl to surface Al": {"ang": [2.18, 2.18], "bond_index_ICOBI": [0.74, 0.74]}}, "height_of_its_lowest_Cl_over_the_outermost_Al_ang": 2.51, "largest_move_in_the_slab_but_for_H_ang": {"Al": 0.34}, "shortest_distance_to_its_periodic_images_ang": 5.63}, "rVV10's_term_within_the_whole_eV": -0.15, "bader_charges_e": {"warning": "Some basins in these runs were ill defined or lay off the nuclei, so these charges are less sure than usual.", "net_on_the_adsorbate's_atoms": -1.68, "at_its_closest_bonds_before_and_after": {"adsorbate Cl": [0.0, -0.84], "surface Al": [0.01, 0.88]}}, "dipole_of_the_free_adsorbate_debye": 0.0, "work_function_clean_and_covered_eV": [4.17, 5.03], "other_relaxed_structures": [{"binding": "It is split into 2 × Cl (bonded to the surface's Al). Within the adsorbate 1 Cl–Cl bond opened.", "energy_from_the_same_zero_eV": -4.48}], "structure": {"about": "In Å, from the slab's nearest atom, with z along the outward normal.", "cell_ang": [[11.281, 0.0, 0.0], [-5.641, 9.77, 0.0], [0.0, 0.0, 24.0]], "adsorbate": ["Cl -0.02 0.01 2.18", "Cl -2.83 -4.88 2.18"], "nearest_atoms_of_the_slab": ["Al 0.00 0.00 0.00", "Al -2.82 -4.89 0.00", "Al -1.42 2.46 -0.39", "Al -5.66 -4.88 -0.39", "Al -2.84 0.00 -0.39", "Al -4.24 -2.43 -0.39", "Al -1.40 -7.34 -0.38", "Al 0.01 -4.89 -0.38", "Al 2.83 -0.01 -0.38", "Al -4.25 -7.32 -0.42", "Al 1.42 -2.45 -0.38", "Al -1.42 -2.43 -0.42"]}}, "as_the_other_functionals_relaxed_it": {"rev-vdW-DF2": {"lattice_longer_by_percent": 1.3, "bond_from_its_Cl_to_Al_ang": 2.19}, "vdW-DF2": {"lattice_longer_by_percent": 2.6, "bond_from_its_Cl_to_Al_ang": 2.19}, "RPBE": {"lattice_longer_by_percent": 1.9, "bond_from_its_Cl_to_Al_ang": 2.2}}, "orbital_levels_from_the_vacuum_eV": {"about": "An empty level within 1.2 eV of the vacuum is left out.", "r²SCAN+rVV10": {"free_adsorbate": {"highest_filled": -7.58, "lowest_empty": -4.12}}}, "runs_below": "They are those on the slab with its adsorbate, and any that ran out of memory. The references' had like inputs, and are left out with their warnings. The first steps were stopped after six on purpose, which the DFT code can call a failure.", "run_times": ["relaxations with a learned potential, and not DFT (66 atoms): 22 s on one shared H100.", "search for poses with the learned potential PET-MAD-S 1.6.0 and D3 (66 atoms): 428 s on 16 vCPUs (AMD EPYC).", "r²SCAN+rVV10 first steps from several poses in the DFT code, 2 runs (66 atoms): 197 to 312 s each on 8 vCPUs (Intel Xeon).", "r²SCAN+rVV10 relaxation, 4 runs (66 atoms): 38 to 116 s each on 8 vCPUs (AMD EPYC, Intel Xeon).", "r²SCAN+rVV10 single point, 2 runs (66 atoms): 127 to 203 s each on 8 vCPUs (Intel Xeon).", "rev-vdW-DF2 relaxation (66 atoms): 93 s on 8 vCPUs (Intel Xeon).", "rev-vdW-DF2 single point (66 atoms): 32 s on 8 vCPUs (AMD EPYC).", "vdW-DF2 relaxation (66 atoms): 220 s on 8 vCPUs (Intel Xeon).", "vdW-DF2 single point (66 atoms): 65 s on 8 vCPUs (Intel Xeon).", "RPBE relaxation (66 atoms): 36 s on 8 vCPUs (AMD EPYC).", "RPBE single point (66 atoms): 40 s on 8 vCPUs (AMD EPYC)."]}